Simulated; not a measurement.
{"formula": "Sr2RuN2", "space_group": "I4/mmm", "property": "relaxed structure and formation energy", "method": {"name": "r²SCAN", "program": "dft", "known_error": "On compounds other than oxides and halides in our tests, it missed measured formation enthalpies by 0.06 eV per atom and volumes by 1.6% on average. Its competing phases and elements may have used any of our builds. Put on one zero, their energies agreed within 0.13 meV per atom in nine of ten, but about one magnetic run in fifty ended in another state."}, "notes": ["A learned potential took the relaxation's first steps, and DFT finished it. No distortion of lower symmetry was looked for, except any that an order of spins or orbitals brings, so the crystal may be unstable against one.", "The hull is built from a list of measured and predicted phases of these elements, in the same method. Most of those were relaxed by a learned potential and then loosely by DFT, which in a few left the potential's cell as it was.", "In our tests the cohesive energies of 22 transition metals missed by 0.4 eV per atom on average, and a compound carries its elements' errors in proportion.", "The states at the Fermi level are averaged over about 0.1 eV.", "The formation energy is relative to fcc Sr (ferromagnetic in r²SCAN, unlike the real metal; the moments lower that metal by about 8 meV per Sr atom), hcp Ru and N₂ molecules.", "Our list of phases has no other structure of this formula, so none was compared.", "The relaxed crystal is itself among the listed phases, one from the Materials Project."], "caution": "Some of these results are doubtful; see the notes after them.", "values": {"formation_energy_eV_per_atom": -0.608, "energy_above_hull_meV_per_atom": 61, "cohesive_energy_eV_per_atom": 4.5, "band_gap_eV": 0.0, "states_at_fermi_level_per_eV_per_atom": 0.12, "unenhanced_sommerfeld_coefficient_mJ_per_K2_per_mol_of_atoms": 0.28, "density_g_per_cm3": 5.26, "volume_Å3_per_atom": 19.23, "magnetic_order": "none", "dimensions_of_bonding": 3, "is_polar": false, "nearest_neighbours_Å": {"Ru–N": 1.82, "Sr–N": 2.7}, "neighbours": {"Sr": "5 N (1 at 2.70 and 4 at 2.76 Å) [SrN₅ square pyramid]", "Ru": "2 N at 1.82 Å (180° apart)", "N": "1 Ru at 1.82 Å and 5 Sr (1 at 2.70 and 4 at 2.76 Å)"}, "shortest_distances_of_other_pairs_Å": {"Sr–Ru": 3.29, "Sr–Sr": 3.58, "Ru–Ru": 3.9}, "lowest_mixture_of_other_formulas": [{"formula": "Sr3RuN3", "space_group": "P6_3/m", "share_of_atoms": 0.933, "formation_energy_eV_per_atom": -0.717, "structure_is_from": "the Materials Project"}, {"formula": "Ru", "share_of_atoms": 0.067}], "energy_above_that_mixture_meV_per_atom": 61}, "structure": {"cell": {"a": 3.905, "c": 12.609}, "sites": [["Sr", "4e", 0, 0, 0.3579], ["Ru", "2a", 0, 0, 0], ["N", "4e", 0, 0, 0.144]], "relaxed_in": "r²SCAN", "before_relaxation": {"source": "a calculated one from the Materials Project", "space_group": "I4/mmm", "cell": {"a": 3.934, "c": 12.701}, "sites": [["Sr", "4e", 0, 0, 0.3578], ["Ru", "2a", 0, 0, 0], ["N", "4e", 0, 0, 0.1445]]}}, "notes_on_the_results": {"notes": ["Through its 5 N, Sr shares edges with 8 Sr, and corners with 4 Sr (Sr–N–Sr 179°). That count leaves out Ru.", "No lower state came from starting with parallel spins.", "It has no gap, as the valence and conduction bands overlap, by at least 0.25 eV.", "Its bands, in r²SCAN, touch or overlap only slightly, and that functional can close a real gap."]}, "run_times": {"relaxation_and_ground_state": ["The learned potential PET-MAD, first guess at the structure, which DFT may not use (5 atoms): 9 s on 4 vCPUs (AMD EPYC).", "r²SCAN single point, 5 runs (5 atoms): from 4 s (400 k-points, spin-polarised, light settings) to 9 s (972 k-points) on 4 vCPUs (Intel Xeon), summing to 31 s.", "r²SCAN relaxation (5 atoms, 400 k-points, 6 steps): 9 s on 4 vCPUs (Intel Xeon 6975P-C).", "r²SCAN single point with band energies, 4 runs (5 atoms, 512 k-points): from 7 s (bands at 15 k-points) to 18 s (bands at 650 k-points) on 4 vCPUs (Intel Xeon), summing to 44 s.", "Together these used 6.2 vCPU-minutes."]}}